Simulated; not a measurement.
{"title": "F₂ breaking the Si–O back bond of (*O)₃SiF, on amorphous SiO₂ with 4.1 OH per nm², at site 1", "sort": "cleavage of a back bond", "process": "chemical etching, by neutral molecules or atoms in a vacuum, with no ions, light or solvent", "equation": "(*O)₃SiF + F₂(g) → (*O)₂SiF₂ + *OF", "notation": "A star marks an atom that is bound to the rest of the solid, a dot a dangling bond, and (g) one molecule or atom in the gas.", "surface": "amorphous SiO₂ with 4.1 OH per nm². On the reacting Si atom, F took the place of OH. The values are those of this slab's site 1 alone, and a glass's other sites can differ widely, even with the same formula.", "molecules": ["F₂, fluorine"], "series": [{"series": "A molecule breaks one of a surface atom's bonds (the proton's relay: none; the surface: amorphous SiO₂ with 4.1 OH per nm²; the site: 1; the bond: to *O (a back bond); the atom's end groups: F; the atom's bonds to the solid: 3)", "what_changes": "the etchant", "here": "F₂"}, {"series": "A molecule breaks one of a surface atom's bonds (the etchant: F₂; the proton's relay: none; the atom's end groups: F; the atom's bonds to the solid: 3; the kind of bond: one to the solid)", "what_changes": "the surface and its site, and where an atom has unlike bonds the one that breaks", "here": "amorphous SiO₂ with 4.1 OH per nm²; site 1; (*O)₃SiF; bond to *O (a back bond)"}, {"series": "A molecule breaks one of a surface atom's bonds (the etchant: F₂; the proton's relay: none; the surface: amorphous SiO₂ with 4.1 OH per nm²; the site: 1; the atom's end groups at first: F; the kind of bond: one to the solid; the earlier steps' gas: HF)", "what_changes": "the number of earlier steps on that atom", "here": "0, (*O)₃SiF, bond to *O (a back bond)"}, {"series": "A molecule breaks one of a surface atom's bonds (the etchant: X₂; the proton's relay: none; the surface: amorphous SiO₂ with 4.1 OH per nm²; the site: 1; the bond: to *O (a back bond); the atom's end groups: X; the atom's bonds to the solid: 3)", "what_changes": "the halogen X", "here": "F"}], "method": {"slab": "The slab was cut from a glass that the learned potential PET-MAD-S 1.6 quenched from the melt, and that r²SCAN+rVV10 relaxed to zero stress. Its lower part is held, and the cut bonds there are capped with H or OH. That potential chose which silanols to condense, and annealed the top, and r²SCAN+rVV10 then chose among several forms. For this record DFT relaxed all but the 34 held atoms of the slab's 100 (Si₂₉H₁₁O₅₉F), in a periodic cell of 12.05 by 12.04 Å at 91° (1.45 nm²) that is 25 Å high. The cell's sides and the held atoms' places were set beforehand, with our DFT code, another plane-wave PAW code.", "dft": "Plane-wave PAW DFT in VASP 6.6.1, with a cutoff of 500 eV, the Γ point alone, Gaussian smearing of 0.01 eV and a dipole correction. Each gas is one molecule in a box, at the same cutoff. The PAW datasets are VASP's F_GW_new, H_GW, O_GW_new and Si, whose projectors are applied in real space on slabs. Structures were converged on r²SCAN+rVV10's own forces, to 0.03 eV/Å unless a doubt says otherwise, by our optimiser, in which a learned potential only chooses the next point. Each energy is then a single point from a fresh start, with its total moment held at a whole number. Where a closed shell on a slab had orbitals that polarise easily, or a narrow gap, a start with opposed moments was tried too, and a triplet if that won, if the gap was narrow or, in r²SCAN+rVV10, if one atom had filled and empty levels close together. A molecule with a small gap was tried at other total moments. Other methods began from r²SCAN+rVV10's moments, and on a slab kept an open shell's total. The lowest state is given, and that search can miss a lower one. The values in HSE06-D3(BJ), rev-vdW-DF2 and RPBE are such single points on r²SCAN+rVV10's structures, and not those methods' own minima or saddles. RPBE has no dispersion term, so can put a state that dispersion binds, as it does a large adsorbed molecule, far too high. Short launches in RPBE start each run, seed its spins, and print the charges of r²SCAN+rVV10's orbitals, which they then hold still. Their energies and forces, of which VASP can warn, aren't used. HSE06's exact exchange is on VASP's coarser grid (PRECFOCK = Fast), which by an estimate puts about 1% of such cases off by 0.02 to 0.05 eV, or over 10% of a small value.", "search": "Paths were searched with the potential PET-MAD (PET-MAD-S 1.6, learned from r²SCAN without spin), with D3(BJ) added. From 3 choices of reacting atoms it relaxed 179 poses with the bonds half made, tried to climb from 29 of them to saddles, and drove the bonds from 42 other starts, and found 6 paths, repeats included. One of the lowest paths was then tried in DFT. A path, or another reaction altogether, may exist. Beside those counts, a second search from 40 new starts, with another learned potential, offered DFT no further path. Paths that begin after some other reaction were refused. That was so for 2 of the first search's tries, so another reaction may come first. Products with no other broken bond were also sought from every side of the bond. In a further try DFT started again from 1 saddle of earlier searches, with the product at any like bond now counting. Of 1 start, none gave the step's new bonds with no other change, and none took the etchant to another atom or bond.", "zero_point_terms": "They are harmonic, from the vibrations of 8 atoms at and around the reacting bonds, with all the others held. DFT's are from central differences of 0.03 Å, which soften the turning of an X–H, so that a free H₂'s or HF's reads up to about 200i cm⁻¹. "}, "known_errors": ["Where 17 saddles from the same search were set against experiments, mostly for small molecules on silicon and metals, r²SCAN+rVV10's energy from the gas was off by 0.38 eV on average (70% of their mean size), and too low in 16. Against seven measured activation energies of eliminations from silanes, halodisilanes and germanes in the gas, r²SCAN+rVV10 with zero-point terms was off by 0.18 eV on average (8%), and missed our mark on the changes between like reactions (0.28 eV off, or about 100% of their mean size). On those molecules ωB97M-V (7%) and CCSD(T) (5%) met our marks. The highest step of one atom's removal didn't predict the measured activation energies of eight whole etches of Si and SiO₂, and missed our mark. Three of those, all by halogens or their atoms, had a stage for which no path to a stable product was found, and the other five were off by 0.8 eV on average (about 80%). These checks, and any counts of repeated searches, are from calculations in our DFT code, another code. The quickest 26 of 28 steps that were searched afresh in both codes had the same sort of outcome, though in one a search found only a part of the path. Their r²SCAN+rVV10 barriers and other energies differed by a mean 0.018 eV (under 2%), and by at most 0.05 eV but for two reaction energies (0.13 and 0.28 eV), whose searches probably found different products. The other 2 weren't compared.", "In a random 44 steps with a whole barrier, a harder search from another seed moved that by a mean 0.04 eV (3%), and lowered no highest saddle by over 0.05 eV, but in two it found only a barrier 0.3 or 0.5 eV (5 or 48%) higher. Of eight with a partial or stray path, it lowered one by 1.05 eV (75% of those barriers' mean). Of 11 with no barrier, it gave a saddle in one. ", "Energies are electronic ones, extrapolated to no smearing, with no zero-point, thermal or entropy terms and no spin–orbit coupling. They hold for this slab and coverage, and the slab's size wasn't varied for this case."], "doubts": ["In this step both of the molecule's halves form new bonds. A step in which one atom is taken and the rest escapes as a radical wasn't searched, and may be easier.", "This is one patch of 1.5 nm² of one glass, whose sites differ from each other and from other patches'. It has strained small rings, and hollows about 5 Å deep.", "Some of these results are doubtful; see the notes after them."], "reacting_bonds": {"mechanism_searched": "The reacting Si atom gains F, and the O atom from which it parts gains F.", "where_the_product's_search_began": "directly", "bonds_to_form": ["Si74–F101", "O78–F102"], "bonds_to_break": ["F101–F102", "Si74–O78"]}, "outcome": "No path for this step was found, so the barrier is unknown. The search ended thus: “A fragment took another site first.” The product is the lowest that a separate search with the potential found, relaxed by DFT.", "values": [{"quantity": "barrier", "definition": "No path was found.", "eV": null}, {"quantity": "adsorption energy", "definition": "The energy of the adsorbed complex less that of the reactants apart. It's negative where the gas binds, before it reacts. Only places near the reacting sites were searched.", "eV": {"r²SCAN+rVV10": -0.28, "HSE06-D3(BJ)": -0.11, "rev-vdW-DF2": -0.25, "RPBE": 0.05}, "agreement": "The slab's 3 methods with dispersion agree on the sign, and span 0.17 eV, or 61% of r²SCAN+rVV10's value. RPBE, without dispersion, has the opposite sign to r²SCAN+rVV10.", "zero_point_term_to_add_eV": {"r²SCAN+rVV10": 0.02}}, {"quantity": "reaction energy", "definition": "The energy of the surface after the step less that of the reactants apart. It's negative where the step releases energy.", "eV": {"r²SCAN+rVV10": -2.36, "HSE06-D3(BJ)": -2.31, "rev-vdW-DF2": -2.3, "RPBE": -2.2}, "agreement": "The slab's 3 methods with dispersion agree on the sign, and span 0.06 eV, or 3% of r²SCAN+rVV10's value. RPBE, without dispersion, has the same sign as r²SCAN+rVV10.", "zero_point_term_to_add_eV": {"r²SCAN+rVV10": 0.03}}], "states": {"about": "All of these are r²SCAN+rVV10's, unless a key names another method. An atom's number is its place in the cell, and a bonded neighbour is any atom within about 1.3 times the sum of the covalent radii, which at a saddle can be a mere contact. Energies count from the surface before the step, with any arriving gas far away. A slab's gap and edges are those of the whole thin slab at its k-points, surface states and underside included, so they aren't the material's own. Where a molecule has no bound empty level, its LUMO is a state of its box. The dipole is the whole cell's, and is positive where its positive end is on top. Bader's charges are from VASP's smooth valence density, in basins that critic2 found, and in tests lay up to 0.23 e from those of our DFT code (about 6% of Si's, and 10% of H's). ", "in_order": [{"state": "the surface before the step", "is": "a minimum", "lengths_Å": {"Si74–O78": 1.61}, "bonded_neighbours_Å": {"Si74": "F100 1.58, O77 1.60, O78 1.61, O63 1.63", "O78": "Si74 1.61, Si71 1.63"}, "bader_charges_e": {"Si74": 3.26, "O78": -1.64}, "gap_eV": {"r²SCAN+rVV10": 6.22, "HSE06-D3(BJ)": 7.35}, "band_edges_from_the_vacuum_eV": {"r²SCAN+rVV10": {"highest_filled": -8.31, "lowest_empty": -2.09}, "HSE06-D3(BJ)": {"highest_filled": -9.27, "lowest_empty": -1.92}}, "dipole_e_Å": -0.65, "angles_deg": {"Si74–O78–Si71": 155}}, {"state": "the arriving gas", "is": "a molecule of F₂", "lengths_Å": {"F101–F102": 1.4}, "bonded_neighbours_Å": {"F101": "F102 1.40", "F102": "F101 1.40"}, "bader_charges_e": {"F101": 0.0, "F102": 0.0}, "homo_lumo_gap_eV": {"r²SCAN+rVV10": 4.66, "HSE06-D3(BJ)": 7.13}}, {"state": "the adsorbed complex", "is": "a minimum off the path, the lowest that was found with the gas whole, which may lie at another site", "energy_eV": -0.28, "lengths_Å": {"F101–F102": 1.42, "F102–O94": 2.5, "F102–Si72": 3.12}, "bonded_neighbours_Å": {"Si72": "O94 1.61, O96 1.62, O70 1.63, O60 1.64", "O94": "H95 0.97, Si72 1.61", "F101": "F102 1.42", "F102": "F101 1.42"}, "bader_charges_e": {"Si72": 3.23, "O94": -1.47, "F101": -0.03, "F102": -0.03, "sum over the atoms from the gas": -0.06}, "gap_eV": {"r²SCAN+rVV10": 3.08, "HSE06-D3(BJ)": 4.95}, "dipole_e_Å": -0.65}, {"state": "the surface after the step", "is": "a minimum", "energy_eV": -2.36, "lengths_Å": {"Si74–F101": 1.58, "O78–F102": 1.44, "F101–F102": 3.42, "Si74–O78": 4.29}, "bonded_neighbours_Å": {"Si74": "F100 1.57, F101 1.58, O77 1.60, O63 1.60", "O78": "F102 1.44, Si71 1.69", "F101": "Si74 1.58", "F102": "O78 1.44"}, "bader_charges_e": {"Si74": 3.27, "O78": -0.65, "F101": -0.83, "F102": -0.19, "sum over the atoms from the gas": -1.02}, "gap_eV": {"r²SCAN+rVV10": 4.2, "HSE06-D3(BJ)": 6.06}, "band_edges_from_the_vacuum_eV": {"r²SCAN+rVV10": {"highest_filled": -8.31, "lowest_empty": -4.11}, "HSE06-D3(BJ)": {"highest_filled": -9.27, "lowest_empty": -3.21}}, "dipole_e_Å": -0.68}]}, "structures": {"about": "Positions in Å of the reacting groups and the atoms that hold them, with the vacuum along +z. The minima and saddles are r²SCAN+rVV10's. The slab is periodic in its plane, so two bonded atoms may be printed a cell apart.", "the surface before the step": "O63 7.16 2.78 13.54; Si71 10.36 0.69 14.48; Si74 7.42 1.81 14.82; O77 6.27 0.70 14.92; O78 8.83 1.02 14.91; F100 7.27 2.73 16.10", "the surface after the step": "O63 6.73 3.04 13.28; Si71 10.81 0.36 14.50; Si74 5.99 2.37 14.53; O77 6.44 0.86 14.80; O78 9.50 0.11 15.53; F100 4.44 2.47 14.34; F101 6.35 3.23 15.81; F102 9.22 1.40 16.11"}, "notes_on_the_results": {"doubts": ["The search met a form of the surface 0.25 eV below the one that it began from, and energies count from the lower. A state that doesn't share that form may be too high by about as much."]}, "run_times": ["r²SCAN+rVV10 relaxation in VASP, with the learned potential PET-MAD choosing the steps, 2 runs (100 atoms): 433 to 585 s each on 16 vCPUs (AMD EPYC).", "r²SCAN+rVV10 single point in VASP, after a rough start in RPBE, 16 runs (100 to 102 atoms): 133 to 421 s each on 32 vCPUs (AMD EPYC, Intel Xeon).", "search for the lowest product with the learned potential PET-MAD and D3(BJ), 3 runs (102 atoms): 585 to 917 s each on 16 vCPUs (AMD EPYC).", "search for the step's paths with the learned potential PET-MAD and D3(BJ), 2 runs (102 atoms): 6,595 to 13,579 s each on 16 vCPUs (AMD EPYC).", "starts for a second search with the learned potential PET-MAD and D3(BJ), 2 runs (102 atoms): 313 to 567 s each on 8 vCPUs (AMD EPYC, Intel Xeon).", "searches for saddles and their ends with a learned potential, and not DFT, 2 runs (102 atoms): 165 to 367 s each on one shared H100.", "r²SCAN+rVV10 relaxation of a molecule in VASP, with the learned potential PET-MAD choosing the steps (2 atoms): 123 s on 8 vCPUs (AMD EPYC).", "r²SCAN+rVV10 single point of a molecule in VASP, after a rough start in RPBE (2 atoms): 95 s on 8 vCPUs (AMD EPYC).", "r²SCAN+rVV10 search for saddles and their ends in VASP, with the learned potential PET-MAD choosing the steps, 2 runs (102 atoms): 51,744 to 86,448 s each on 32 vCPUs (AMD EPYC).", "r²SCAN+rVV10 relaxation in VASP, with the learned potential PET-MAD choosing the steps, 14 runs (100 to 102 atoms): 232 to 989 s each on 32 vCPUs (AMD EPYC, Intel Xeon).", "rev-vdW-DF2 single point of a molecule in VASP, after a rough start in RPBE (2 atoms): 82 s on 8 vCPUs (AMD EPYC).", "RPBE single point of a molecule in VASP, after a rough start in RPBE (2 atoms): 48 s on 8 vCPUs (AMD EPYC).", "HSE06-D3(BJ) single point of a molecule in VASP, after a rough start in RPBE (2 atoms): 30 s on 8 vCPUs (AMD EPYC).", "rev-vdW-DF2 single point in VASP, after a rough start in RPBE, 6 runs (100 to 102 atoms): 129 to 565 s each on 16 vCPUs (AMD EPYC, Intel Xeon).", "RPBE single point in VASP, after a rough start in RPBE, 6 runs (100 to 102 atoms): 119 to 276 s each on 16 vCPUs (AMD EPYC, Intel Xeon).", "HSE06-D3(BJ) single point in VASP, after a rough start in RPBE, 6 runs (100 to 102 atoms): 200 to 383 s each on 32 vCPUs (AMD EPYC, Intel Xeon).", "r²SCAN+rVV10 force constants by finite differences in VASP, 6 runs (100 to 102 atoms): 2,142 to 4,243 s each on 32 vCPUs (AMD EPYC, Intel Xeon).", "r²SCAN+rVV10 force constants by finite differences in VASP (2 atoms): 323 s on 8 vCPUs (AMD EPYC).", "single points on a second search's paths with the learned potential PET-MAD and D3(BJ) (102 atoms): 65 s on 4 vCPUs (Intel Xeon).", "search for open lines to the bond with the learned potential PET-MAD and D3(BJ) (102 atoms): 563 s on 16 vCPUs (Intel Xeon).", "r²SCAN+rVV10 search for a direct attack in VASP, with the learned potential PET-MAD choosing the steps (102 atoms): 507 s on 32 vCPUs (Intel Xeon).", "search for an intact product with the learned potential PET-MAD and D3(BJ) (102 atoms): 800 s on 16 vCPUs (AMD EPYC)."]}